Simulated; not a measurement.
{"formula": "RbPu2Cl5", "space_group": "I4/mcm", "property": "relaxed structure and formation energy", "method": {"name": "r²SCAN+U (U = 1 eV on Pu)", "program": "dft", "known_error": "On 18 oxides and halides of Np and Pu in our tests, each left out of the fit of its elements' energies, it missed measured formation enthalpies by 0.04 eV per atom on average, but, partly against estimated enthalpies, it put some halides 0.05 to 0.27 too low."}, "notes": ["A learned potential took the relaxation's first steps, and DFT finished it. No distortion of lower symmetry was looked for, except any that an order of spins or orbitals brings, so the crystal may be unstable against one.", "The values with spin–orbit coupling rest on a further run, with no atom moved and the spins started along c. All the others leave it out.", "The hull is built from a list of measured and predicted phases of these elements, in the same method. Most of those were relaxed by a learned potential and then loosely by DFT, which in a few left the potential's cell as it was.", "The energies of the metals with a U, and of O₂, F₂ and Cl₂, each have a shift that is fitted to measured formation enthalpies.", "The density takes Pu's mass number as 244.", "A label such as Cl1 counts that element's sites, in the structure's order.", "The formation energy is relative to bcc Rb, Pu's fitted energy and Cl₂'s fitted energy.", "Our list of phases has no other structure of this formula, so none was compared.", "In our tests, r²SCAN+U put plutonium's dihalides, Pu₂Cl₅ and Pu₂Br₅ 40 to 110 meV per atom below mixtures of the metal and the trihalide. That is doubtful, since a study of the phase diagram of Pu and PuCl₃ found no lower chloride (Los Alamos report LADC-5728).", "The moments on plutonium are the spins alone, without the orbital moment, which opposes the spin and is usually as large or larger. The real moments on plutonium, and their order, may be quite different, or they may vanish. With five 5f electrons plutonium's real moment is about 1 μB at most, and with six it is zero, so a larger spin here doesn't mean a larger real moment.", "Plutonium has no stable isotope, so this crystal is radioactive.", "Its two gaps alone don't show whether spin–orbit coupling has inverted the bands.", "The formation energy isn't corrected for spin–orbit coupling.", "In our tests on NpO₂ and PuO₂, the gap in r²SCAN+U was 0.9 to 1.4 eV too narrow (against the measured gaps in McCleskey et al., J. Appl. Phys. 113, 013515, 2013).", "With spin–orbit coupling a gap in r²SCAN+U is usually too narrow, unless the bands are inverted, so it needn't be nearer the real one than the gap without.", "r²SCAN+U can choose the wrong magnetic order, or give one to a crystal that really has none."], "caution": "Some of these results are doubtful; see the notes after them.", "structure": {"cell": {"a": 8, "c": 14.118}, "sites": [["Rb", "4a", 0, 0, 0.25], ["Pu", "8h", 0.1524, 0.6524, 0], ["Cl", "4c", 0, 0, 0], ["Cl", "16l", 0.1493, 0.6493, 0.371]], "relaxed_in": "r²SCAN+U (U = 1 eV on Pu)", "before_relaxation": {"source": "a calculated one from the Alexandria database", "space_group": "I4/mcm", "cell": {"a": 7.801, "c": 14.923}, "sites": [["Rb", "4a", 0, 0, 0.25], ["Pu", "8h", 0.1501, 0.6501, 0], ["Cl", "4c", 0, 0, 0], ["Cl", "16l", 0.1523, 0.6523, 0.3755]]}}, "values": {"formation_energy_eV_per_atom": -2.31, "energy_above_hull_meV_per_atom": 0, "band_gap_eV": 0.39, "gap_is_direct": true, "least_direct_gap_eV": 0.39, "density_g_per_cm3": 5.52, "volume_Å3_per_atom": 28.24, "magnetic_order": "ferromagnetic", "kind_of_order_is_decided_in_this_method": false, "net_moment_μB_per_formula_unit": 12.0, "band_gap_with_spin_orbit_eV": 0.08, "dimensions_of_bonding": 3, "is_polar": false, "nearest_neighbours_Å": {"Pu–Cl": 2.89, "Rb–Cl": 3.5}, "neighbours": {"Rb": "10 Cl (8 at 3.50 and 2 at 3.53 Å)", "Pu": "8 Cl (2 at 2.89, 4 at 3.02 and 2 at 3.04 Å) and 1 Pu at 3.45 Å", "Cl1": "4 Pu at 3.04 Å and 2 Rb at 3.53 Å", "Cl2": "3 Pu (1 at 2.89 and 2 at 3.02 Å) and 2 Rb at 3.50 Å"}, "lowest_mixture_of_other_formulas": [{"formula": "Rb2PuCl5", "space_group": "Pnma", "share_of_atoms": 0.5, "formation_energy_eV_per_atom": -2.41, "structure_is_from": "the Materials Project"}, {"formula": "Pu2Cl5", "space_group": "C2/c", "share_of_atoms": 0.438, "formation_energy_eV_per_atom": -2.451, "structure_is_from": "OQMD"}, {"formula": "Pu", "share_of_atoms": 0.062}], "energy_above_that_mixture_meV_per_atom": -32}, "notes_on_the_results": {"notes": ["Through its 8 Cl, Pu shares faces with 5 Pu, and corners with 2 Pu. That count leaves out Rb.", "The lowest calculated mixture of competing phases rests on the fitted energy of Pu, with which that metal's compounds can be off by 1 eV for each of its atoms. Alloys and other metal-rich compounds of Pu are left out in r²SCAN+U, and one of them might lower the mixture.", "The magnetic order is undecided, since the lowest states are too close to rank with confidence.", "The gap depends on the order: in r²SCAN+U and on the same k-points, another state, with opposed spins and no net moment, has a gap that is 0.06 eV wider.", "Occupations of the f shells' natural orbitals, out of 1 for each spin, with U = 1 eV on Pu: Pu, majority 1.00, 0.99 × 2, 0.98, 0.97, 0.89, 0.02 and minority 0.02, 0.01 × 5, 0.00. These 5f orbitals are found without spin–orbit coupling, which would mix them, so the real states are combinations of them.", "The electrons with a U may settle in several states, and this is the lowest that a search found in this cell.", "The band gap is direct, at the zone-boundary point k = (0, 0, 1). Both edges of the gap belong to the majority spin. Here k is in the reciprocal axes of the conventional cell."]}, "run_times": {"relaxation_and_ground_state": ["The learned potential PET-OMat, first guess at the structure, which DFT may not use (16 atoms): 8 s on 4 vCPUs (Intel Xeon).", "r²SCAN+U single point, 12 runs (spin-polarised): from 19 s (16 atoms, 16 k-points, light settings) to 1.9 min (32 atoms, 16 k-points, light settings) on 4 vCPUs (Intel Xeon), summing to 10 min.", "r²SCAN+U single point, 7 runs (spin-polarised): from 22 s (32 atoms, 16 k-points, light settings) to 3.9 min (64 atoms, 16 k-points, light settings) on 16 vCPUs, summing to 8.3 min.", "r²SCAN+U search for the lowest filling of the orbitals, 2 runs (16 atoms, 9 k-points, spin-polarised, light settings): 14 s to 9.3 min each on 4 vCPUs (Intel Xeon).", "r²SCAN+U relaxation (16 atoms, 75 k-points, spin-polarised, 8 steps): 2.1 min on 16 vCPUs (AMD EPYC).", "r²SCAN+U single point with band energies, 3 runs (16 atoms, spin-polarised): from 37 s (3×3×3 k-mesh, bands at 12 k-points) to 56 s (128 k-points, bands at 49 k-points) on 16 vCPUs (Intel Xeon), summing to 2.5 min.", "r²SCAN+U+SOC single point with band energies, 2 runs (16 atoms, 3×3×3 k-mesh): 3.0 min (bands at 12 k-points) and 7.5 min (with a search for the band edges over many further k-points) on 16 vCPUs (Intel Xeon).", "Together these used 7.6 vCPU-hours."]}}